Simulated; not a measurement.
{"formula": "MnInF3", "space_group": "P-1", "property": "band gap", "method": {"name": "HSE06, without phonons or spin–orbit coupling", "program": "dft", "known_error": "We have no test on such magnets, and in our tests on 44 magnetic insulators of 3d metals HSE06 missed the measured gap by 0.7 eV on average."}, "notes": ["Whether the gap is direct is judged in the zone of the magnetic cell, which is twice as large as the crystal's primitive cell and folds its bands.", "HSE06 with spin–orbit coupling isn't set up here for magnets.", "Spin–orbit coupling, which is left out, may change this gap.", "The remaining notes are on the crystal's structure and ground state.", "r²SCAN+U+rVV10 can choose the wrong magnetic order, or give one to a crystal that really has none."], "caution": "The crystal's structure or ground state is in some doubt; see the notes after the results.", "structure": {"cell": {"a": 4.272, "b": 5.878, "c": 6.909, "alpha": 98.72, "beta": 92.99, "gamma": 109.55}, "sites": [["Mn", "2i", 0.1203, 0.2687, 0.4209], ["In", "2i", 0.3852, 0.7628, 0.1047], ["F", "2i", 0.0489, 0.893, 0.3295], ["F", "2i", 0.0711, 0.3636, 0.146], ["F", "2i", 0.3416, 0.6496, 0.554]], "relaxed_in": "r²SCAN+U+rVV10 (U = 1.7 eV on Mn)", "starting_structure": "a calculated one from the Alexandria database"}, "values": {"band_gap_eV": 2.05, "gap_type": "indirect", "least_direct_gap_eV": 2.33, "band_gap_with_spin_orbit_eV": null, "sizes_of_the_largest_moments_within_atomic_spheres_μB": {"Mn": 4.23}}, "ground_state": {"method": "r²SCAN+U+rVV10", "program": "dft", "energy_above_hull_meV_per_atom": 88, "band_gap_eV": 1.54, "magnetic_order": "antiferromagnetic"}, "notes_on_the_results": {"notes": ["The remaining notes are on the crystal's structure and ground state.", "The crystal's relaxation began in space group C2/m with 10 atoms in the primitive cell, and didn't keep that symmetry.", "Another structure of this formula, one from the Materials Project in space group R3m, lies 33 meV per atom below the crystal."]}, "run_times": {"this_property": ["HSE06 single point with band energies (20 atoms, 36 k-points, bands at 6 k-points, spin-polarised): 76 s on 16 vCPUs (AMD EPYC)."]}}